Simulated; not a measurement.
{"material": "Sb(0001) on ReB₂(11−20) (rhenium diboride structure)", "family": "metal films on borides", "design": {"metal": "Sb(0001)", "substrate": "ReB2(11-20)"}, "interface": "Sb(0001) on ReB₂(11−20) (rhenium diboride structure)", "metal_structure": "α-arsenic", "model": "A clean film on a clean face, at 0 K. It is strained to a common cell with at least six of its atoms to a layer, and never to a smaller one or a multiple of that, even where the two lattices match, so it usually meets the face at many different sites. The work of adhesion is the work to part them, or twice the metal's surface energy if that is less. The contact angle follows from it by the Young–Dupré equation.", "method": "r²SCAN+rVV10 with PAW at 450 eV, in the DFT code. The learned potential PET-MAD searched for the face's reconstruction and the film's placing, and DFT relaxed the lowest that it found, with the ceramic's lower half held and the film's outer layers rigid. There is no dipole correction. Each material's crystal and surface energy, and an insulator's band edges, were calculated once beforehand, and aren't among this design's timed runs.", "check_against_measurements": {"summary": "The work of adhesion was compared with published wetting, mostly read at second hand (Samsonov 1973, Passerone 2006 and 2007, and others). Nearly all is of liquid drops, whose works were divided by 0.78, the median ratio of the liquids' measured tensions to the calculated surface energies. On 18 pairs, changes were 1.21 J/m² off, against 1.36 for predicting none. All 18 were calculated to wet fully, though 13 were measured at over 90°, perhaps on oxidised faces. Each value is then twice the metal's surface energy, whatever the substrate. With one disputed pair, Cu on TiB₂, the method is no better than predicting no change. The height is unchecked. Those pairs are all on TiB₂, ZrB₂ and HfB₂, so the other borides are unchecked, as are films of Sb, Bi and compounds.", "properties": {"work of adhesion": {"bar": "missed, with an error in a change of 1.21 J/m² where at most 0.45 was allowed, and 55% of signs right where 80% were needed", "least_change_taken_as_resolved": "1.3 J/m²"}}}, "known_limit": "The work to part is the strained film's, while the metal's surface energy is the unstrained one. The contact angle, the cap on the work of adhesion and any interface energy therefore mix the two, and may be biased where the strain changes the film's area by over 5%, as it does in this cell. The size of that bias wasn't calculated.", "warnings": ["To fit the cell, the film is strained by over 7% in one direction, far more than a thick film would hold. The work to part is that strained film's, while the metal's surface energy, which sets the contact angle and caps the work of adhesion, is the unstrained one."], "work_of_adhesion_J_per_m2": 0.6, "work_to_part_J_per_m2": 1.9, "work_to_part_before_sides_relax_J_per_m2": 2.49, "work_to_part_by_PET_MAD_J_per_m2": 1.38, "given_back_as_sides_relax_J_per_m2": {"film": 0.49, "ceramic": 0.1}, "contact_angle_degrees": 0, "metal_surface_energy_J_per_m2": 0.3, "ceramic_surface_energy_mean_of_both_faces_J_per_m2": 4.25, "first_layer_above_highest_ceramic_atom_angstrom": 2.27, "first_layer_to_nearest_ceramic_atom": {"Sb–Re": {"least_angstrom": 2.61, "mean_angstrom": 2.72, "film_atoms": 10, "film_atoms_near_the_least": 10, "near_means_within_angstrom": 0.35}, "Sb–B": {"least_angstrom": 2.3, "mean_angstrom": 3.16, "film_atoms": 10, "film_atoms_near_the_least": 2, "near_means_within_angstrom": 0.35}}, "in_the_top_angstrom_of_a_cell_of_the_bare_face": "4 B and 2 Re", "area_angstrom2": 149.7, "film_principal_strains": [-0.0052, -0.0724], "angle_as_laid_between_film_shortest_in_plane_bond_and_face_shortest_repeat_degrees": 0.0, "k_mesh": [4, 2, 1], "crystals": ["ReB₂ is indexed in P63/mmc, with a = 2.897 Å, c = 7.457 Å, as DFT relaxed it. It started from the Crystallography Open Database's entry 2310090, which PET-MAD relaxed first.", "Sb is indexed in R-3m, with a = 4.328 Å, c = 11.344 Å, as DFT relaxed it. It started from the Crystallography Open Database's entry 9009655, which PET-MAD relaxed first."], "structure_relaxed_by_PET_MAD": {"cell_angstrom": [[0.0, 7.457, 0.0], [-20.073, 0.0, 0.0], [0.0, 0.0, 30.274]], "elements": ["Re", "Re", "Re", "Re", "B", "B", "B", "B", "B", "B", "B", "B", "Re", "Re", "Re", "Re", "B", "B", "B", "B", "B", "B", "B", "B", "Re", "Re", "Re", "Re", "B", "B", "B", "B", "B", "B", "B", "B", "Re", "Re", "Re", "Re", "B", "B", "B", "B", "B", "B", "B", "B", "Re", "Re", "Re", "Re", "Re", "Re", "Re", "Re", "B", "B", "B", "B", "B", "B", "B", "B", "B", "B", "B", "B", "B", "B", "B", "B", "Re", "Re", "Re", "Re", "Re", "Re", "Re", "Re", "B", "B", "B", "B", "B", "B", "B", "B", "B", "B", "B", "B", "B", "B", "B", "B", "Re", "Re", "Re", "Re", "Re", "Re", "Re", "Re", "B", "B", "B", "B", "B", "B", "B", "B", "B", "B", "B", "B", "B", "B", "B", "B", "Re", "Re", "Re", "Re", "B", "B", "B", "B", "B", "B", "B", "B", "Re", "Re", "Re", "Re", "B", "B", "B", "B", "B", "B", "B", "B", "Sb", "Sb", "Sb", "Sb", "Sb", "Sb", "Sb", "Sb", "Sb", "Sb", "Sb", "Sb", "Sb", "Sb", "Sb", "Sb", "Sb", "Sb", "Sb", "Sb", "Sb", "Sb", "Sb", "Sb", "Sb", "Sb", "Sb", "Sb", "Sb", "Sb", "Sb", "Sb", "Sb", "Sb", "Sb", "Sb", "Sb", "Sb", "Sb", "Sb", "Sb", "Sb", "Sb", "Sb", "Sb", "Sb", "Sb", "Sb", "Sb", "Sb", "Sb", "Sb", "Sb", "Sb", "Sb", "Sb", "Sb", "Sb", "Sb", "Sb"], "positions_angstrom": [[-14.331, 1.864, 5.593], [-9.313, 1.864, 5.593], [-4.295, 1.864, 5.593], [-19.35, 1.864, 5.593], [-14.27, 4.031, 5.5], [-9.252, 4.031, 5.5], [-4.233, 4.031, 5.5], [-19.288, 4.031, 5.5], [-14.271, 7.153, 5.502], [-9.252, 7.153, 5.502], [-4.234, 7.153, 5.502], [-19.289, 7.153, 5.502], [-10.761, 5.593, 5.593], [-5.743, 5.593, 5.593], [-0.725, 5.593, 5.593], [-15.779, 5.593, 5.593], [-10.821, 3.425, 5.503], [-5.803, 3.425, 5.503], [-0.785, 3.425, 5.503], [-15.84, 3.425, 5.503], [-10.822, 0.302, 5.501], [-5.804, 0.302, 5.501], [-0.786, 0.302, 5.501], [-15.84, 0.302, 5.501], [-11.714, 1.864, 6.836], [-6.696, 1.864, 6.836], [-1.678, 1.864, 6.836], [-16.732, 1.864, 6.836], [-11.733, 4.088, 6.856], [-6.715, 4.088, 6.856], [-1.697, 4.088, 6.856], [-16.752, 4.088, 6.856], [-11.733, 7.097, 6.856], [-6.715, 7.097, 6.856], [-1.697, 7.097, 6.856], [-16.752, 7.097, 6.856], [-13.378, 5.592, 6.836], [-8.36, 5.592, 6.836], [-3.342, 5.592, 6.836], [-18.396, 5.592, 6.836], [-13.359, 3.369, 6.855], [-8.341, 3.369, 6.855], [-3.322, 3.369, 6.855], [-18.377, 3.369, 6.855], [-13.359, 0.36, 6.855], [-8.341, 0.36, 6.855], [-3.322, 0.36, 6.855], [-18.377, 0.36, 6.855], [-10.873, 5.593, 8.323], [-5.854, 5.593, 8.323], [-0.836, 5.593, 8.323], [-15.891, 5.593, 8.323], [-14.218, 1.864, 8.323], [-9.2, 1.864, 8.323], [-4.182, 1.864, 8.323], [-19.236, 1.864, 8.323], [-10.873, 3.37, 8.323], [-5.854, 3.37, 8.323], [-0.836, 3.37, 8.323], [-15.891, 3.37, 8.323], [-14.218, 4.087, 8.323], [-9.2, 4.087, 8.323], [-4.182, 4.087, 8.323], [-19.236, 4.087, 8.323], [-14.218, 7.098, 8.323], [-9.2, 7.098, 8.323], [-4.182, 7.098, 8.323], [-19.236, 7.098, 8.323], [-10.873, 0.358, 8.323], [-5.854, 0.358, 8.323], [-0.836, 0.358, 8.323], [-15.891, 0.358, 8.323], [-13.375, 5.591, 9.758], [-8.36, 5.589, 9.761], [-3.344, 5.593, 9.743], [-18.393, 5.593, 9.738], [-11.712, 1.861, 9.761], [-6.696, 1.862, 9.758], [-1.678, 1.865, 9.738], [-16.728, 1.865, 9.744], [-13.38, 3.374, 9.768], [-8.364, 3.372, 9.773], [-3.344, 3.378, 9.76], [-18.394, 3.377, 9.754], [-11.71, 4.08, 9.771], [-6.694, 4.081, 9.768], [-1.679, 4.083, 9.755], [-16.729, 4.082, 9.76], [-11.71, 7.101, 9.772], [-6.694, 7.103, 9.766], [-1.68, 7.106, 9.754], [-16.73, 7.106, 9.759], [-13.381, 0.353, 9.767], [-8.364, 0.352, 9.77], [-3.345, 0.354, 9.759], [-18.395, 0.355, 9.754], [-10.864, 5.584, 11.226], [-5.848, 5.591, 11.233], [-0.834, 5.595, 11.219], [-15.893, 5.593, 11.229], [-14.223, 1.861, 11.233], [-9.208, 1.855, 11.225], [-4.178, 1.864, 11.227], [-19.237, 1.866, 11.216], [-10.873, 3.364, 11.23], [-5.848, 3.374, 11.237], [-0.823, 3.379, 11.209], [-15.885, 3.377, 11.23], [-14.226, 4.082, 11.237], [-9.198, 4.079, 11.234], [-4.187, 4.083, 11.229], [-19.249, 4.085, 11.209], [-14.224, 7.101, 11.238], [-9.199, 7.091, 11.23], [-4.188, 7.105, 11.229], [-19.249, 7.107, 11.209], [-10.875, 0.35, 11.232], [-5.847, 0.353, 11.234], [-0.823, 0.357, 11.207], [-15.886, 0.355, 11.228], [-11.764, 1.852, 12.652], [-6.737, 1.859, 12.602], [-1.74, 1.866, 12.551], [-16.829, 1.865, 12.566], [-11.743, 4.041, 12.654], [-6.737, 4.069, 12.583], [-1.709, 4.057, 12.565], [-16.791, 4.064, 12.576], [-11.739, 7.122, 12.663], [-6.738, 7.104, 12.577], [-1.71, 7.131, 12.558], [-16.792, 7.123, 12.568], [-13.333, 5.587, 12.606], [-8.307, 5.58, 12.655], [-3.238, 5.594, 12.563], [-18.328, 5.594, 12.55], [-13.334, 3.376, 12.577], [-8.331, 3.393, 12.662], [-3.279, 3.394, 12.567], [-18.361, 3.401, 12.557], [-13.333, 0.339, 12.581], [-8.33, 0.312, 12.65], [-3.28, 0.336, 12.574], [-18.362, 0.329, 12.562], [-14.385, 5.662, 15.066], [-12.423, 9.347, 15.341], [-18.886, 5.656, 15.144], [-16.77, 9.373, 15.21], [-23.371, 5.633, 15.209], [-21.262, 9.381, 15.146], [-27.706, 5.598, 15.333], [-25.766, 9.377, 15.067], [-30.888, 5.548, 14.101], [-29.327, 9.276, 14.1], [-14.63, 10.684, 16.639], [-12.512, 6.953, 16.981], [-19.017, 10.614, 16.616], [-16.643, 6.849, 16.603], [-23.509, 10.57, 16.601], [-21.129, 6.88, 16.618], [-27.633, 10.663, 16.977], [-25.513, 6.943, 16.637], [-30.666, 10.823, 17.11], [-29.548, 7.033, 17.121], [-15.036, 8.505, 19.482], [-13.028, 4.777, 19.482], [-19.05, 8.505, 19.482], [-17.043, 4.777, 19.482], [-23.065, 8.505, 19.482], [-21.058, 4.777, 19.482], [-27.079, 8.505, 19.482], [-25.072, 4.777, 19.482], [-31.094, 8.505, 19.482], [-29.087, 4.777, 19.482], [-15.036, 6.02, 20.992], [-13.029, 9.748, 20.992], [-19.05, 6.02, 20.992], [-17.043, 9.748, 20.992], [-23.065, 6.02, 20.992], [-21.058, 9.748, 20.992], [-27.079, 6.02, 20.992], [-25.072, 9.748, 20.992], [-31.094, 6.02, 20.992], [-29.087, 9.748, 20.992], [-15.036, 10.991, 23.264], [-13.029, 7.262, 23.264], [-19.05, 10.991, 23.264], [-17.043, 7.262, 23.264], [-23.065, 10.991, 23.264], [-21.058, 7.262, 23.264], [-27.08, 10.991, 23.264], [-25.072, 7.262, 23.264], [-31.094, 10.991, 23.264], [-29.087, 7.262, 23.264], [-15.036, 8.505, 24.774], [-13.028, 4.777, 24.774], [-19.05, 8.505, 24.774], [-17.043, 4.777, 24.774], [-23.065, 8.505, 24.774], [-21.058, 4.777, 24.774], [-27.079, 8.505, 24.774], [-25.072, 4.777, 24.774], [-31.094, 8.505, 24.774], [-29.087, 4.777, 24.774]]}, "structure_relaxed_by_DFT": {"cell_angstrom": [[0.0, 7.457, 0.0], [-20.073, 0.0, 0.0], [0.0, 0.0, 30.274]], "elements": ["Re", "Re", "Re", "Re", "B", "B", "B", "B", "B", "B", "B", "B", "Re", "Re", "Re", "Re", "B", "B", "B", "B", "B", "B", "B", "B", "Re", "Re", "Re", "Re", "B", "B", "B", "B", "B", "B", "B", "B", "Re", "Re", "Re", "Re", "B", "B", "B", "B", "B", "B", "B", "B", "Re", "Re", "Re", "Re", "Re", "Re", "Re", "Re", "B", "B", "B", "B", "B", "B", "B", "B", "B", "B", "B", "B", "B", "B", "B", "B", "Re", "Re", "Re", "Re", "Re", "Re", "Re", "Re", "B", "B", "B", "B", "B", "B", "B", "B", "B", "B", "B", "B", "B", "B", "B", "B", "Re", "Re", "Re", "Re", "Re", "Re", "Re", "Re", "B", "B", "B", "B", "B", "B", "B", "B", "B", "B", "B", "B", "B", "B", "B", "B", "Re", "Re", "Re", "Re", "B", "B", "B", "B", "B", "B", "B", "B", "Re", "Re", "Re", "Re", "B", "B", "B", "B", "B", "B", "B", "B", "Sb", "Sb", "Sb", "Sb", "Sb", "Sb", "Sb", "Sb", "Sb", "Sb", "Sb", "Sb", "Sb", "Sb", "Sb", "Sb", "Sb", "Sb", "Sb", "Sb", "Sb", "Sb", "Sb", "Sb", "Sb", "Sb", "Sb", "Sb", "Sb", "Sb", "Sb", "Sb", "Sb", "Sb", "Sb", "Sb", "Sb", "Sb", "Sb", "Sb", "Sb", "Sb", "Sb", "Sb", "Sb", "Sb", "Sb", "Sb", "Sb", "Sb", "Sb", "Sb", "Sb", "Sb", "Sb", "Sb", "Sb", "Sb", "Sb", "Sb"], "positions_angstrom": [[-14.331, 1.864, 5.593], [-9.313, 1.864, 5.593], [-4.295, 1.864, 5.593], [-19.35, 1.864, 5.593], [-14.27, 4.031, 5.5], [-9.252, 4.031, 5.5], [-4.233, 4.031, 5.5], [-19.288, 4.031, 5.5], [-14.271, 7.153, 5.502], [-9.252, 7.153, 5.502], [-4.234, 7.153, 5.502], [-19.289, 7.153, 5.502], [-10.761, 5.593, 5.593], [-5.743, 5.593, 5.593], [-0.725, 5.593, 5.593], [-15.779, 5.593, 5.593], [-10.821, 3.425, 5.503], [-5.803, 3.425, 5.503], [-0.785, 3.425, 5.503], [-15.84, 3.425, 5.503], [-10.822, 0.302, 5.501], [-5.804, 0.302, 5.501], [-0.786, 0.302, 5.501], [-15.84, 0.302, 5.501], [-11.714, 1.864, 6.836], [-6.696, 1.864, 6.836], [-1.678, 1.864, 6.836], [-16.732, 1.864, 6.836], [-11.733, 4.088, 6.856], [-6.715, 4.088, 6.856], [-1.697, 4.088, 6.856], [-16.752, 4.088, 6.856], [-11.733, 7.097, 6.856], [-6.715, 7.097, 6.856], [-1.697, 7.097, 6.856], [-16.752, 7.097, 6.856], [-13.378, 5.592, 6.836], [-8.36, 5.592, 6.836], [-3.342, 5.592, 6.836], [-18.396, 5.592, 6.836], [-13.359, 3.369, 6.855], [-8.341, 3.369, 6.855], [-3.322, 3.369, 6.855], [-18.377, 3.369, 6.855], [-13.359, 0.36, 6.855], [-8.341, 0.36, 6.855], [-3.322, 0.36, 6.855], [-18.377, 0.36, 6.855], [-10.873, 5.593, 8.323], [-5.854, 5.593, 8.323], [-0.836, 5.593, 8.323], [-15.891, 5.593, 8.323], [-14.218, 1.864, 8.323], [-9.2, 1.864, 8.323], [-4.182, 1.864, 8.323], [-19.236, 1.864, 8.323], [-10.873, 3.37, 8.323], [-5.854, 3.37, 8.323], [-0.836, 3.37, 8.323], [-15.891, 3.37, 8.323], [-14.218, 4.087, 8.323], [-9.2, 4.087, 8.323], [-4.182, 4.087, 8.323], [-19.236, 4.087, 8.323], [-14.218, 7.098, 8.323], [-9.2, 7.098, 8.323], [-4.182, 7.098, 8.323], [-19.236, 7.098, 8.323], [-10.873, 0.358, 8.323], [-5.854, 0.358, 8.323], [-0.836, 0.358, 8.323], [-15.891, 0.358, 8.323], [-13.377, 5.592, 9.757], [-8.356, 5.593, 9.771], [-3.35, 5.594, 9.739], [-18.403, 5.594, 9.732], [-11.717, 1.865, 9.771], [-6.696, 1.864, 9.757], [-1.67, 1.865, 9.732], [-16.722, 1.865, 9.739], [-13.38, 3.372, 9.766], [-8.368, 3.372, 9.773], [-3.346, 3.372, 9.763], [-18.395, 3.374, 9.754], [-11.704, 4.083, 9.773], [-6.694, 4.084, 9.766], [-1.678, 4.085, 9.756], [-16.726, 4.085, 9.764], [-11.705, 7.101, 9.773], [-6.693, 7.1, 9.765], [-1.678, 7.103, 9.755], [-16.726, 7.101, 9.763], [-13.379, 0.356, 9.766], [-8.368, 0.354, 9.773], [-3.347, 0.357, 9.764], [-18.395, 0.356, 9.756], [-10.849, 5.591, 11.205], [-5.852, 5.591, 11.228], [-0.823, 5.596, 11.207], [-15.879, 5.594, 11.23], [-14.221, 1.863, 11.228], [-9.223, 1.862, 11.205], [-4.194, 1.865, 11.23], [-19.249, 1.868, 11.208], [-10.872, 3.366, 11.241], [-5.826, 3.359, 11.214], [-0.813, 3.358, 11.204], [-15.878, 3.353, 11.232], [-14.245, 4.097, 11.214], [-9.2, 4.085, 11.238], [-4.196, 4.107, 11.229], [-19.26, 4.107, 11.2], [-14.246, 7.088, 11.214], [-9.201, 7.095, 11.242], [-4.194, 7.081, 11.232], [-19.26, 7.086, 11.204], [-10.872, 0.357, 11.238], [-5.827, 0.368, 11.214], [-0.812, 0.378, 11.2], [-15.877, 0.379, 11.229], [-11.779, 1.862, 12.65], [-6.735, 1.856, 12.573], [-1.762, 1.866, 12.552], [-16.854, 1.864, 12.567], [-11.727, 4.059, 12.683], [-6.752, 4.048, 12.547], [-1.706, 4.06, 12.554], [-16.781, 4.06, 12.585], [-11.735, 7.116, 12.672], [-6.756, 7.127, 12.541], [-1.708, 7.132, 12.537], [-16.782, 7.131, 12.568], [-13.338, 5.586, 12.575], [-8.295, 5.59, 12.649], [-3.219, 5.592, 12.567], [-18.311, 5.594, 12.553], [-13.317, 3.4, 12.542], [-8.338, 3.385, 12.674], [-3.29, 3.402, 12.568], [-18.365, 3.404, 12.537], [-13.321, 0.321, 12.547], [-8.346, 0.33, 12.685], [-3.292, 0.331, 12.586], [-18.367, 0.331, 12.554], [-14.434, 5.645, 15.039], [-12.471, 9.342, 15.348], [-18.905, 5.643, 15.108], [-16.806, 9.348, 15.174], [-23.338, 5.617, 15.174], [-21.236, 9.37, 15.106], [-27.664, 5.592, 15.341], [-25.71, 9.367, 15.035], [-30.853, 5.588, 14.109], [-29.364, 9.316, 14.114], [-14.693, 10.664, 16.585], [-12.29, 6.744, 16.8], [-19.036, 10.626, 16.599], [-16.664, 6.83, 16.556], [-23.481, 10.553, 16.552], [-21.107, 6.898, 16.599], [-27.885, 10.443, 16.8], [-25.455, 6.93, 16.58], [-30.972, 11.265, 16.871], [-29.27, 7.421, 16.888], [-15.044, 8.516, 19.345], [-13.037, 4.787, 19.345], [-19.058, 8.516, 19.345], [-17.051, 4.787, 19.345], [-23.073, 8.516, 19.345], [-21.066, 4.787, 19.345], [-27.088, 8.516, 19.345], [-25.08, 4.787, 19.345], [-31.102, 8.516, 19.345], [-29.095, 4.787, 19.345], [-15.044, 6.03, 20.856], [-13.037, 9.759, 20.856], [-19.058, 6.03, 20.856], [-17.051, 9.759, 20.856], [-23.073, 6.03, 20.856], [-21.066, 9.759, 20.856], [-27.088, 6.03, 20.856], [-25.08, 9.759, 20.856], [-31.102, 6.03, 20.856], [-29.095, 9.759, 20.856], [-15.044, 11.001, 23.127], [-13.037, 7.273, 23.127], [-19.058, 11.001, 23.127], [-17.051, 7.273, 23.127], [-23.073, 11.001, 23.127], [-21.066, 7.273, 23.127], [-27.088, 11.001, 23.127], [-25.08, 7.273, 23.127], [-31.102, 11.001, 23.127], [-29.095, 7.273, 23.127], [-15.044, 8.516, 24.637], [-13.037, 4.787, 24.637], [-19.058, 8.516, 24.637], [-17.051, 4.787, 24.637], [-23.073, 8.516, 24.637], [-21.066, 4.787, 24.637], [-27.088, 8.516, 24.637], [-25.08, 4.787, 24.637], [-31.102, 8.516, 24.637], [-29.095, 4.787, 24.637]]}, "work_of_adhesion_is_capped": "The calculated work to part is larger than the metal's own work of cohesion, so the work of adhesion is the latter. The work to part is the interface's, and a margin of under about 0.1 J/m² doesn't settle which would break first.", "notes_on_the_results": {"warnings": ["In every placing that PET-MAD tried, some atom left its layer, so this interface is not abrupt."]}, "run_times": ["search of a film's placings with PET-MAD (204 atoms): 241 s on 16 vCPUs (AMD EPYC).", "r²SCAN+rVV10 relaxation of a slab (204 atoms): 1,431 s on 60 vCPUs (AMD EPYC).", "r²SCAN+rVV10 relaxation of a slab, 4 runs (60 to 144 atoms): 53 to 1,643 s each on 16 vCPUs (AMD EPYC, Intel Xeon)."]}